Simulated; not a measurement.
{"formula": "SnN2Te2", "space_group": "C2/m", "property": "optical response and colour of a metal", "method": {"name": "r²SCAN+rVV10", "program": "dft", "known_error": "In our tests on 21 metals, its reflectance near 633 nm missed the measured one by 4 percentage points in the median, but by 19 to 28 in copper, TiN and AuAl₂, and in an earlier test by 38 in VN."}, "notes": ["The spectrum is that of independent particles, without local fields or spin–orbit coupling. The free electrons' damping isn't calculated, but taken as 0.1 eV. The transitions between bands are smeared by 0.1 eV, and their lifetimes, which would smooth peaks and dips, are left out.", "A reflectance is a flat surface's at normal incidence, and the colour is that of its mirror reflection in daylight. They and ε are means over polarisations. The film is free-standing and has that mean ε, and the sunlight is AM1.5G. The sphere is far smaller than the wavelength, and a value for a range is a mean over photon energy.", "Local fields would change ε most for light polarised perpendicular to its layers."], "structure": {"cell": {"a": 7.064, "b": 4.099, "c": 10.512, "beta": 98.92}, "sites": [["Sn", "2a", 0, 0, 0], ["N", "4i", 0.0583, 0, 0.4713], ["Te", "4i", 0.3727, 0, 0.1687]], "relaxed_in": "r²SCAN+rVV10", "starting_structure": "a calculated one from the Alexandria database"}, "values": {"unscreened_plasma_energy_of_free_electrons_eV": null, "polarisation_of_plasmon_and_onset": "none, as they are those of the mean ε", "lowest_plasmon_eV": null, "interband_onset_eV": null, "reflectance_percent": {"450 nm": 37, "550 nm": 32, "633 nm": 31, "650 nm": 31}, "permittivity_at_633_nm": {"ε1": 10, "ε2": 5.0}, "interband_ε2": {"0.5 eV": 1.3, "0.75 eV": 1.9, "1 eV": 1.6, "1.25 eV": 2.2, "1.5 eV": 2.2, "2 eV": 4.8, "3 eV": 8.6, "5 eV": 8.0}, "colour_CIELAB": {"L*": 64, "a*": -2, "b*": -6, "C*": 7}, "sunlight_absorbed_by_an_opaque_piece_percent": 71, "daylight_through_a_10_nm_film_percent": 51, "width_of_hyperbolic_range_eV": 0.0, "absorption_of_a_small_sphere_in_water_um2_per_um3": {"400 to 700 nm": 7.7, "700 to 1350 nm": 1.5}, "mean_interband_ε2_from_800_to_2500_nm": 1.9}, "ground_state": {"method": "r²SCAN+rVV10", "program": "dft", "energy_above_hull_meV_per_atom": 60, "magnetic_order": "none"}, "notes_on_the_results": {"notes": ["In this method it is a semimetal, whose few free carriers depend on how the Fermi level is smeared. Their plasma energy comes out about 1.1 eV (1.3 along a, 1.3 along b and 0.1 perpendicular to the ab plane), which is too rough to count as a value, and the plasmon gets none either.", "Up to 8 eV, the mean ε₂ of the transitions between bands has local peaks of 9.3 at 2.6 eV, 11 at 4.2 eV, 11 at 5.6 eV and 3.7 at 7.5 eV. It is already over 1 at 0.3 eV, the lowest energy that is looked at, so no onset is given.", "At 633 nm, by axis, ε is 8.2 + 0.21i perpendicular to the ab plane, 12 + 7.0i along b and 12 + 7.8i along a. Depending on the polarisation, the reflectance runs from 23 to 36%, a contrast of 12 points by the unrounded values.", "Between 0.5 and 5 eV, a small sphere of it in water absorbs with its most prominent peak at 3.72 eV, where its cross-section for each volume is 24 μm² per μm³ and ε is 3.9 + 8.1i for the polarisation that absorbs most. By 5 eV that cross-section has risen further, to 67. The sphere's plasmon needs ε₁ near −3.5 and a small ε₂.", "From 4.19 eV to 5.63 eV, ε₁ is negative for one polarisation and positive for another, and that is the widest of several such stretches. But to count as hyperbolic it has to be larger in size than ε₂ in both, and no such range is 0.05 eV wide. Within that stretch it comes nearest at 5.03 eV, where ε is −3.2 + 5.8i along b and 7.4 + 13i at 4° from c."]}, "run_times": {"this_property": ["r²SCAN+rVV10 single point with independent-particle optics (5 atoms, 384 k-points, 96-point k-mesh for the optics, 71 bands, k·p interpolation between the k-points): 66 s on 4 vCPUs (AMD EPYC)."]}}